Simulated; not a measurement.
{"formula": "Ta2O5", "space_group": "C2/c", "property": "a dopant's or impurity's charge states, levels and formation energy", "of": {"defect": "interstitial N"}, "series": ["Guests between the atoms in Ta2O5 (C2/c)", "N between the atoms in different crystals"], "results": {"r²SCAN": {"method": {"name": "r²SCAN supercell at one k-point, searched from several starting structures in PBEsol, with more supplied afterwards, corrected for its size, and set against HSE06's band edges, with the energies of the states that are stable or nearly so from a larger supercell of 168 atoms", "program": "VASP 6.6.1 for the supercells and the alignment of the band edges, and our DFT code for the host's permittivities, gap in HSE06 and competing phases, with our own scripts for the search, the relaxations and the size correction", "known_error": "As it's run here, against 10 measured levels of interstitials (all in Si or Ge), this method was 0.08 eV off on average, or 7% of the gap (18% at worst), where guessing mid-gap is 27% off. Any that it didn't find in the gap (2) count as at its edge. That passed our mark. The tests of the method as it's run here weren't blind: the calculation, and our rules for which values count, were refined after results on those cases had been seen, though nothing was fitted to them. Formation energies were checked only for 8 interstitial 3d metals in Si, and were 0.43 eV (16%) from measured ones on average, and mostly too low.", "formation_energies": "They are VASP's, all raised by 0.02 eV, which is our DFT code's difference from it on single points at a charge of 0, each with its own elements. That is because VASP's PAW files here are lighter. At a charge of +5 the shifted energy still lies about 0.30 eV above our DFT code's."}, "values": {"host_band_gap_in_HSE06_eV": 4.74, "stable_charges": null, "transition_levels": [{"charges": "+5/+3", "above_valence_band_eV": 1.78, "below_conduction_band_eV": 2.96}, {"charges": "+3/+1", "above_valence_band_eV": null, "below_conduction_band_eV": null}, {"charges": "+1/0", "above_valence_band_eV": null, "below_conduction_band_eV": null}, {"charges": "0/-1", "above_valence_band_eV": 2.92, "below_conduction_band_eV": 1.82}, {"charges": "-1/-3", "above_valence_band_eV": 3.58, "below_conduction_band_eV": 1.16}], "formation_energy_with_fermi_level_at_valence_band_top_eV": {"+5": -4.9, "+4": -2.59, "+3": -1.33, "+2": 1.06, "+1": null, "0": 5.33, "-1": 8.25, "-3": 15.41}, "formation_energy_with_fermi_level_in_mid_gap_eV": null, "growth_for_these_energies": {"favours_the_defect": "most", "chemical_potentials_from_elements_at_0_K_eV": {"N": -1.03}, "in_equilibrium_with": ["N₂ gas at 1000 K and 1 bar"]}, "unpaired_electrons": {"+5": 0, "+3": 0, "+1": 0, "0": 1, "-1": 0, "-3": 0}}, "bader_charges": {"method": "Bader's partition of r²SCAN's density in our DFT code, on VASP's structures and spins, in units of e. They are usually much smaller than formal charges.", "by_the_cell's_charge": {"+5": {"guest": 0.93, "nearest_neighbours": [{"element": "O", "count": 3, "mean_charge": -0.56, "in_the_perfect_crystal": -1.25}]}, "+3": {"guest": 0.61, "nearest_neighbours": [{"element": "O", "count": 2, "mean_charge": -0.7, "in_the_perfect_crystal": -1.16}]}, "0": {"guest": -0.51, "nearest_neighbours": [{"element": "O", "count": 1, "mean_charge": -0.56, "in_the_perfect_crystal": -1.18}]}, "−1": {"guest": -0.9, "nearest_neighbours": [{"element": "O", "count": 1, "mean_charge": -0.78, "in_the_perfect_crystal": -1.3}]}, "−3": {"guest": -1.49, "nearest_neighbours": [{"element": "Ta", "count": 4, "mean_charge": 2.94, "in_the_perfect_crystal": 3.05}, {"element": "O", "count": 3, "mean_charge": -1.21, "in_the_perfect_crystal": -1.25}]}}}, "second_code": {"method": "Our DFT code repeated the stable states in r²SCAN as single points on VASP's structures and spins, with its own PAW files and its own energies of the elements. It then searched each for a lower electronic state, with the spin free and the atoms held. The structures, the band edges, any change in a larger supercell and any hydrogen-like estimate are taken from the first calculation, so those aren't checked.", "levels_above_valence_band": {"(+5/+3)": {"VASP_eV": 1.78, "dft_eV": 1.87, "difference_as_percent_of_the_gap": 1.9}, "(0/−1)": {"VASP_eV": 2.92, "dft_eV": 2.95, "difference_as_percent_of_the_gap": 0.7}, "(−1/−3)": {"VASP_eV": 3.58, "dft_eV": 3.63, "difference_as_percent_of_the_gap": 1.1}}, "search_by_charge": {"+5": "It found no state more than 0.05 eV lower.", "+3": "It found no state more than 0.05 eV lower.", "0": "It found no state more than 0.05 eV lower.", "−1": "It found no state more than 0.05 eV lower.", "−3": "It found no state more than 0.05 eV lower."}}, "g0w0": {"method": "Our DFT code ran G₀W₀ from r²SCAN, without spin–orbit coupling, on the host's own cell, with a k-mesh of 3×3×3, and on the defect's closed shells, with the supercell's 70 sites and one k-point. A closed shell's quasiparticle gives the level with the atoms held, and our own code corrects that for the cell's size, taking its charge as a point. VASP's energy of the relaxation that follows is added where an electron leaves, and subtracted where one arrives. A level that takes several electrons at once is the mean of its steps. These levels weren't converged in the cell's size or checked against measurements, and a d or f level can depend strongly on the functional from which G₀W₀ starts.", "host's_gap_eV": 4.9, "levels": {"(0/−1)": {"r²SCAN's_level_as_percent_of_HSE06's_gap": 62, "G₀W₀'s_level_above_its_valence_band_eV": 2.86, "as_percent_of_its_gap": 58, "steps": [{"from_charge": -1, "to_charge": 0, "G₀W₀'s_level_with_the_atoms_held_eV": 0.95, "r²SCAN's_relaxation_energy_eV": 1.89, "change_in_a_larger_supercell_eV": 0.02}]}}}}, "HSE06": {"method": {"name": "HSE06 supercell at one k-point, with the atoms relaxed from where r²SCAN left them after a search in PBEsol, and from the structures that were supplied afterwards, and corrected for its size, with r²SCAN's changes of energy in a larger supercell of 168 atoms", "program": "Our DFT code, after the semilocal runs in VASP 6.6.1, with our own scripts for the search, the relaxations and the size correction", "known_error": "As it's run here, against 9 measured levels of interstitials (all in Si or Ge), this method was 0.13 eV off on average, or 12% of the gap (28% at worst), where guessing mid-gap is 26% off. Any that it didn't find in the gap (2) count as at its edge. That missed our pass mark, since it lacked over a fifth of the levels. It gave no value for 1 more. The tests of the method as it's run here weren't blind: the calculation, and our rules for which values count, were refined after results on those cases had been seen, though nothing was fitted to them."}, "values": {"host_band_gap_eV": 4.75, "stable_charges": null, "transition_levels": [{"charges": "+5/+3", "above_valence_band_eV": 2.04, "below_conduction_band_eV": 2.71}, {"charges": "+3/0", "above_valence_band_eV": null, "below_conduction_band_eV": null}, {"charges": "0/-1", "above_valence_band_eV": 3.03, "below_conduction_band_eV": 1.72}, {"charges": "-1/-3", "above_valence_band_eV": 3.76, "below_conduction_band_eV": 0.99}]}}, "DD-RSH-CAM": {"method": {"name": "DD-RSH-CAM supercell at one k-point, with the atoms relaxed from where r²SCAN left them after a search in PBEsol, and from the structures that were supplied afterwards, and corrected for its size, with r²SCAN's changes of energy in a larger supercell of 168 atoms", "program": "Our DFT code, after the semilocal runs in VASP 6.6.1, with our own scripts for the search, the relaxations and the size correction", "known_error": "As it's run here, against 9 measured levels of interstitials (all in Si or Ge), this method was 0.23 eV off on average, or 20% of the gap (54% at worst), and mostly too high, where guessing mid-gap is 26% off. Any that it didn't find in the gap (2) count as at its edge. That missed our pass mark, since it lacked over a fifth of the levels. It gave no value for 1 more. The tests of the method as it's run here weren't blind: the calculation, and our rules for which values count, were refined after results on those cases had been seen, though nothing was fitted to them."}, "values": {"host_band_gap_eV": 5.64, "stable_charges": null, "transition_levels": [{"charges": "+5/+3", "above_valence_band_eV": 2.73, "below_conduction_band_eV": 2.91}, {"charges": "+3/0", "above_valence_band_eV": null, "below_conduction_band_eV": null}, {"charges": "0/-1", "above_valence_band_eV": 3.76, "below_conduction_band_eV": 1.88}, {"charges": "-1/-3", "above_valence_band_eV": 4.55, "below_conduction_band_eV": 1.09}]}}}, "agreement": "This defect has no settled list of stable charges in r²SCAN, HSE06 or DD-RSH-CAM, so the functionals aren't compared on those, or on whether it has donor or acceptor levels. Of the levels that can be compared, (+5/+3) differs most: r²SCAN, HSE06 and DD-RSH-CAM put it 38%, 43% and 48% of the way up their gaps, and differ by 10% of the gap. Levels that aren't settled in r²SCAN, HSE06 and DD-RSH-CAM are left out of this comparison, and may differ more. These results aren't independent: they share the structures that were supplied, the hybrids otherwise start from r²SCAN's structures and spins, or from each other's, and try no other charge, and r²SCAN takes HSE06's band edges.", "explaining_quantities": {"about": "These are for the first supercell, and the charges that came out stable, except those whose energy is only an estimate. Each functional relaxes from the last one's structure, and stops once it's predicted to gain under 8 meV more (16 in r²SCAN, after its first step), so distances may be a few hundredths of an Å off its own minimum, or still the last one's. One k-point can split bonds that should be equal, by as much as 6% for a soft centre in a narrow gap, and so a splitting of that size doesn't show a real distortion. A guest's move off its site may be false too. Orbitals are Kohn–Sham ones at the supercell's one k-point, which misses the band edges, and count from that functional's own valence-band top with no correction for the cell's charge, so they aren't transition levels. The nearest atoms needn't all be bonded.", "host_band_edges_on_r²SCAN's_structure_with_the_mean_potentials_aligned": {"r²SCAN": {"valence_band_top_eV": 0.0, "conduction_band_bottom_eV": 3.63}, "HSE06": {"valence_band_top_eV": -0.72, "conduction_band_bottom_eV": 4.02}}, "host_static_permittivity_in_r²SCAN_principal_values": [20.1, 29.1, 47.3], "r²SCAN": {"moments_and_shares": "within VASP's atomic spheres", "by_charge": {"+5": {"is_settled": false, "no_atom_moved_in_this_functional": true, "nearest_atoms_Å": {"O": [1.24, 1.27, 1.29, 2.68]}, "largest_move_of_a_host_atom_Å": 2.26, "the_cell's_moment_μB": 0, "highest_filled_orbital": {"eV": -0.04, "percent_on_the_guest": 0}, "lowest_empty_orbital": {"eV": 2.89, "percent_on_the_guest": 36}}, "+3": {"is_settled": false, "nearest_atoms_Å": {"O": [1.26, 1.32, 2.3, 2.45]}, "largest_move_of_a_host_atom_Å": 0.56, "the_cell's_moment_μB": 0, "highest_filled_orbital": {"eV": -0.14, "percent_on_the_guest": 2}, "lowest_empty_orbital": {"eV": 2.65, "percent_on_the_guest": 47}}, "0": {"is_settled": false, "no_atom_moved_in_this_functional": true, "nearest_atoms_Å": {"O": [1.3, 2.66], "Ta": [2.02, 2.04]}, "largest_move_of_a_host_atom_Å": 1.08, "the_cell's_moment_μB": 1, "moment_on_the_guest_μB": 0.35, "highest_filled_orbital": {"eV": 1.19, "percent_on_the_guest": 35}, "lowest_empty_orbital": {"eV": 2.82, "percent_on_the_guest": 24}}, "-1": {"is_settled": false, "nearest_atoms_Å": {"O": [1.46], "Ta": [2.1, 2.11, 2.11]}, "largest_move_of_a_host_atom_Å": 1.11, "the_cell's_moment_μB": 0, "highest_filled_orbital": {"eV": 0.82, "percent_on_the_guest": 30}, "lowest_empty_orbital": {"eV": 3.74, "percent_on_the_guest": 0}}, "-3": {"is_settled": false, "nearest_atoms_Å": {"Ta": [2.11, 2.12, 2.14, 2.17], "O": [2.18, 2.31, 2.34, 2.6]}, "largest_move_of_a_host_atom_Å": 1.08, "the_cell's_moment_μB": 0, "highest_filled_orbital": {"eV": 0.71, "percent_on_the_guest": 26}, "lowest_empty_orbital": {"eV": 3.62, "percent_on_the_guest": 1}}}}, "HSE06": {"moments_and_shares": "Hirshfeld's and Voronoi's, in our DFT code", "by_charge": {"+5": {"is_settled": false, "nearest_atoms_Å": {"O": [1.21, 1.25, 1.28, 2.67]}, "largest_move_of_a_host_atom_Å": 2.29, "the_cell's_moment_μB": 0, "highest_filled_orbital": {"eV": -0.05, "percent_on_the_guest": 0}, "lowest_empty_orbital": {"eV": 4.44, "percent_on_the_guest": 29}}, "+3": {"is_settled": false, "nearest_atoms_Å": {"O": [1.24, 1.27, 2.33, 2.45]}, "largest_move_of_a_host_atom_Å": 0.59, "the_cell's_moment_μB": 0, "highest_filled_orbital": {"eV": -0.14, "percent_on_the_guest": 0}, "lowest_empty_orbital": {"eV": 4.12, "percent_on_the_guest": 42}}, "0": {"is_settled": false, "nearest_atoms_Å": {"O": [1.27, 2.66], "Ta": [2.03, 2.03]}, "largest_move_of_a_host_atom_Å": 1.08, "the_cell's_moment_μB": 1, "moment_on_the_guest_μB": 0.46, "highest_filled_orbital": {"eV": 1.28, "percent_on_the_guest": 43}, "lowest_empty_orbital": {"eV": 4.12, "percent_on_the_guest": 29}}, "-1": {"is_settled": false, "nearest_atoms_Å": {"O": [1.45], "Ta": [2.1, 2.1, 2.12]}, "largest_move_of_a_host_atom_Å": 1.11, "the_cell's_moment_μB": 0, "highest_filled_orbital": {"eV": 0.94, "percent_on_the_guest": 38}, "lowest_empty_orbital": {"eV": 4.88, "percent_on_the_guest": 0}}, "-3": {"is_settled": false, "nearest_atoms_Å": {"Ta": [2.1, 2.11, 2.13, 2.16], "O": [2.17, 2.3, 2.33, 2.59]}, "largest_move_of_a_host_atom_Å": 1.08, "the_cell's_moment_μB": 0, "highest_filled_orbital": {"eV": 0.77, "percent_on_the_guest": 34}, "lowest_empty_orbital": {"eV": 4.72, "percent_on_the_guest": 2}}}}, "DD-RSH-CAM": {"moments_and_shares": "Hirshfeld's and Voronoi's, in our DFT code", "by_charge": {"+5": {"is_settled": false, "nearest_atoms_Å": {"O": [1.19, 1.24, 1.27, 2.65]}, "largest_move_of_a_host_atom_Å": 2.31, "the_cell's_moment_μB": 0, "highest_filled_orbital": {"eV": -0.05, "percent_on_the_guest": 0}, "lowest_empty_orbital": {"eV": 5.62, "percent_on_the_guest": 23}}, "+3": {"is_settled": false, "nearest_atoms_Å": {"O": [1.23, 1.25, 2.33, 2.46]}, "largest_move_of_a_host_atom_Å": 0.62, "the_cell's_moment_μB": 0, "highest_filled_orbital": {"eV": -0.15, "percent_on_the_guest": 0}, "lowest_empty_orbital": {"eV": 5.25, "percent_on_the_guest": 37}}, "0": {"is_settled": false, "nearest_atoms_Å": {"O": [1.26, 2.65], "Ta": [2.03, 2.04]}, "largest_move_of_a_host_atom_Å": 1.08, "the_cell's_moment_μB": 1, "moment_on_the_guest_μB": 0.49, "highest_filled_orbital": {"eV": 1.31, "percent_on_the_guest": 46}, "lowest_empty_orbital": {"eV": 5.26, "percent_on_the_guest": 23}}, "-1": {"is_settled": false, "nearest_atoms_Å": {"O": [1.44], "Ta": [2.08, 2.09, 2.12]}, "largest_move_of_a_host_atom_Å": 1.12, "the_cell's_moment_μB": 0, "highest_filled_orbital": {"eV": 1.05, "percent_on_the_guest": 40}, "lowest_empty_orbital": {"eV": 5.77, "percent_on_the_guest": 1}}, "-3": {"is_settled": false, "nearest_atoms_Å": {"Ta": [2.11, 2.12, 2.13, 2.15], "O": [2.17, 2.3, 2.32, 2.59]}, "largest_move_of_a_host_atom_Å": 1.09, "the_cell's_moment_μB": 0, "highest_filled_orbital": {"eV": 0.91, "percent_on_the_guest": 37}, "lowest_empty_orbital": {"eV": 5.63, "percent_on_the_guest": 2}}}}}, "structure": {"host": {"relaxed_in": "r²SCAN", "relaxed_by": "our DFT code", "cell": {"a": 12.823, "b": 4.867, "c": 5.535, "beta": 103.8}, "sites": [["Ta", "8f", 0.1403, 0.2463, 0.2657], ["O", "4e", 0, 0.1033, 0.25], ["O", "8f", 0.1103, 0.4453, 0.9752], ["O", "8f", 0.2049, 0.0705, 0.6276]], "starting_structure": "a calculated one from the Open Quantum Materials Database"}, "defect_in_r²SCAN": {"supercell_vectors_Å": [[6.411, -7.301, 0.028], [-7.755, -2.434, 5.341], [-5.068, -7.301, -5.397]], "the_16_nearest_atoms_from_the_guest_by_charge_Å": {"+5, not settled": [["O", -0.7, -0.6, -0.83], ["O", 0.0, 1.27, -0.01], ["O", 0.72, -0.63, 0.87], ["O", 1.61, -1.55, -1.48], ["O", 2.54, 1.02, -0.61], ["O", -1.63, -1.56, 1.83], ["O", -0.81, 0.92, 2.77], ["O", 0.8, 0.98, -2.77], ["O", -2.92, 0.78, 0.61], ["O", 1.77, 1.58, 2.07], ["O", 0.06, -3.24, -0.13], ["Ta", -0.18, -2.52, -2.07], ["Ta", 2.0, -2.56, 0.35], ["Ta", 2.02, 2.56, 0.51], ["Ta", -0.27, 2.54, -2.13], ["Ta", 2.6, 0.03, -2.19]], "+3, not settled": [["O", 0.01, -0.49, 1.16], ["O", 0.5, -0.87, -0.85], ["O", 1.82, 1.32, -0.46], ["O", -2.15, -0.55, -1.04], ["O", -1.0, 2.22, 0.3], ["Ta", 0.86, -2.48, 0.51], ["O", -0.34, 1.11, -2.46], ["O", 2.48, -1.19, 0.87], ["Ta", 1.5, 0.61, -2.43], ["O", -0.98, -2.76, 0.2], ["Ta", 0.79, 2.89, 0.36], ["O", 1.1, 1.92, 2.19], ["Ta", 0.13, 0.55, 3.23], ["O", -2.78, -1.07, 1.64], ["Ta", -2.12, 0.42, -2.64], ["Ta", -2.79, -2.05, 0.08]], "0, not settled": [["O", -0.69, -1.05, 0.32], ["Ta", 1.89, 0.68, 0.19], ["Ta", -1.97, 0.54, 0.01], ["O", 1.04, 2.08, 1.31], ["O", -1.27, 2.09, -1.09], ["O", 1.7, 1.55, -1.4], ["O", 0.53, -1.13, -2.54], ["O", -1.9, 1.48, 1.6], ["O", 2.69, -0.98, -0.54], ["O", 2.03, -0.29, 2.15], ["O", -2.26, -0.32, -1.93], ["O", -0.79, -1.14, 2.86], ["O", 1.02, -2.82, 1.35], ["O", -3.09, -0.97, 0.83], ["O", -1.25, -2.9, -1.18], ["Ta", -1.23, -1.86, -2.7]], "-1, not settled": [["O", 1.36, -0.49, -0.22], ["Ta", 1.31, 1.42, -0.82], ["Ta", 0.69, -0.97, 1.74], ["Ta", -1.64, -1.11, -0.74], ["O", -2.3, 0.41, 0.42], ["O", -1.22, -1.93, 1.25], ["O", -0.34, 0.54, 2.63], ["O", -0.52, 2.31, -1.45], ["O", -1.6, -0.11, -2.29], ["O", 1.4, 2.39, 0.75], ["O", 0.95, 0.51, -2.76], ["O", -0.5, -2.57, -1.39], ["O", 1.28, -2.67, 0.84], ["O", 2.46, -0.3, 2.11], ["Ta", -2.18, 1.39, 1.97], ["O", -1.15, 2.95, 1.25]], "-3, not settled": [["Ta", 1.54, -0.71, -1.25], ["Ta", -1.05, 1.47, -1.11], ["Ta", -1.57, -0.69, 1.28], ["Ta", 1.0, 1.54, 1.16], ["O", 1.14, 1.59, -0.95], ["O", 0.02, 0.11, 2.31], ["O", -2.32, 0.19, -0.19], ["O", 1.75, -1.92, 0.15], ["O", -0.16, -1.78, -1.97], ["O", -0.83, -2.46, 0.71], ["O", -0.84, 2.49, 0.75], ["O", -1.1, 0.61, -2.74], ["O", 2.77, 0.82, 1.36], ["O", 1.37, 0.01, -3.29], ["O", -2.45, 0.62, 2.56], ["O", 3.42, -0.16, -1.24]]}}}, "notes": {"on all the methods": ["Charges from +5 to −3 were calculated, in a supercell of 70 atoms whose images lie 9.7 Å apart. There, at one mean-value k-point, away from Γ, VASP relaxed 185 defect structures with PBEsol, and then, with r²SCAN, the best at each charge that the defect held. A relaxation stops, often at its first step in the second functional, once it is predicted to gain under 4 meV more in the first or 8 meV in the second (16 after its first step), and that gain is counted. One that runs out of steps may have up to 50 meV left. The size correction (after Kumagai and Oba) uses a static permittivity of 20 to 47 by axis. Of the structures in PBEsol, 96 began from random places, at charges of +5, +4, +3, +2, +1, 0, −1 and −3, and nine of these came to no usable end. Where PBEsol left other forms near the best there, the lowest few were relaxed in r²SCAN too. Last, 19 in PBEsol began from the best structure of a nearby charge. That stage, with its finds carried to nearby charges, lowered the first supercell's own state by 0.05 eV at +2. Since the first supercell's size can decide between close structures, four more of them, at charges of +5 and −3, were relaxed in r²SCAN in a larger one too. No clearly lower state came of that. After all that, two more structures were supplied, since other runs of ours suggested a lower state or a further stable charge. At +5 and +4 there were two that we had reached by relaxations, at this charge or others, from a starting structure with the guest in a host atom's place and that atom beside it. Each was relaxed in r²SCAN in the first supercell and, if it was sound there, in the larger one, which decides. That lowered r²SCAN's own state by 0.89 eV at +5 and 0.34 eV at +4. Each form that we had reached so was also tried in PBEsol at any nearby charge where it seemed promising, and only the best were supplied.", "But for what was supplied, only its likeliest places and some random ones were calculated, so a lower one may have been missed.", "A guest that takes a host atom's site, and leaves that atom between the others, can count as this defect too, but the search often misses such forms. The values aren't compared with those of the two as separate defects, which may cost less.", "At a charge of +5 it has pushed one Ta so far that it may have taken that atom's site, and left that atom as the interstitial. The two may then cost less apart.", "Only the nearest neighbours are listed, so longer bonds may be left out.", "Every value leaves out spin–orbit coupling, which in r²SCAN narrows the host's gap by 0.03 eV (1%).", "The host was relaxed with its symmetry kept. On a coarser k-mesh that both codes took, VASP's gap with the supercell's PAW files differs from our DFT code's in HSE06 by −0.093 eV (−2.0%), and in DD-RSH-CAM by −0.162 eV (−2.9%). The conduction-band bottom is set by our DFT code's gap, so depths below it from VASP's cells would change by as much against VASP's own.", "DD-RSH-CAM's share of exact exchange comes from the electronic permittivity in r²SCAN, and wasn't made self-consistent. Fitted to the screening in the random-phase approximation on r²SCAN's bands, its inverse range is 1.43 Å⁻¹.", "The search can still miss a lower structure. In 91 settled defects of a random sample, twelve further random starting structures at each charge that they held lowered the least energy at some Fermi level by over 0.1 eV in 11, in r²SCAN's first supercell. The median of those falls was 0.4 eV (17% of the gap), and the largest 1.9 eV. Counting unstable charges too, 27 of 424 states fell by over 0.1 eV. This record's values include no such further random structures.", "At a charge of +2, the stage with random starts replaced the search's earlier state, for a gain of under 0.5 eV. That earlier state didn't go on to any larger supercell or hybrid, where it could be the lower. ", "To scale any error here, 0.1 eV is 2.1% of this crystal's gap in HSE06. The tests and other runs of ours that the methods' notes cite mostly used earlier builds of the programs."], "on r²SCAN": ["Aligned by the mean electrostatic potential, HSE06's valence-band top lies 0.72 eV below r²SCAN's, and its conduction-band bottom 0.39 eV above r²SCAN's, whose gap is 3.63 eV with the supercell's settings. Unless it is said below, a deep level stays put while those edges move, so its depth changes by that edge's shift.", "With r²SCAN, VASP also relaxed the states that are stable or nearly so in a larger supercell, of 168 atoms whose images lie 12.8 Å apart, and corrected them likewise. That changed their energies by +0.80 eV at +5, +0.43 eV at +4, +0.12 eV at +3, +0.09 eV at +2, +0.05 eV at +1, −0.01 eV at 0, 0.00 eV at −1, +0.12 eV at −2 and +0.27 eV at −3. The results include those changes, while the structures and the relaxation that follows a capture are the first cell's. Any other charge takes the change of the nearest one that was repeated. Counting from the valence-band top, the first cell alone gave (+5/+3) at 2.13 eV; (+3/0) at 2.27 eV; (0/−1) at 2.90 eV; (−1/−3) at 3.45 eV. Not all of that is settled. A still larger cell might move (+5/+3) and (−1/−3) by up to as much again, either way.", "The level (+5/+3) takes more than one electron at once (negative U), and there the charge +4 lies 0.52 eV higher. The level (−1/−3) takes more than one electron at once (negative U), and there the charge −2 lies 1.02 eV higher.", "At a charge of −3, it has 4 Ta at 2.11 to 2.17 Å and 3 O at 2.18 to 2.34 Å, and one O atom has moved 1.1 Å away from it. At a charge of −1, it has 1 O at 1.46 Å, and one O atom has moved 1.1 Å away from it. At a charge of 0, with one unpaired electron and 80% of the atoms' spin on one N and one O, it has 1 O at 1.30 Å, and one O atom has moved 1.1 Å away from it. At a charge of +3, it has 2 O at 1.26 to 1.32 Å. At a charge of +5, it has 3 O at 1.24 to 1.29 Å, and one Ta atom has moved 2.3 Å away from it.", "At a charge of +1 it or the atoms near it can rearrange, but the best such structure that was found misses being stable by 0.22 eV where it comes nearest: it has 2 O at 1.40 to 1.48 Å.", "From its element at 0 K, whatever else that would form, it costs 1.03 eV less.", "At a charge of +2 the defect can capture a hole from the valence-band top, which frees 2.39 eV. Its luminescence isn't settled, since in one parabola the forces would account for under half of the relaxation within the cell (as where a bond forms or breaks, or more rarely where one k-point sets the two states' unlike orientations apart in energy). The atoms then move, by 9.7 amu^½ Å in mass-weighted distance. Any error in HSE06's gap passes into these energies. This capture is at the level (+3/+2), 2.39 eV above the valence-band top and 2.35 eV below the conduction-band bottom. That isn't among the levels above, since the state at a charge of +2 misses being stable by 0.17 eV where it comes nearest. In that state, with one unpaired electron and 70% of the atoms' spin on one N, it has 1 O at 1.21 Å.", "At a charge of +5 the correction for the cell's size is 1.0 eV. It takes the charge as a point, and hasn't been tested here at so high a charge, so what rests on that state is less sure than usual.", "The closed shell at a charge of +1 came out unstable beside a stable open one, from whose structure it may not have been started. So a lower form or spin of it may have been missed, and its energy and levels aren't settled. That charge may be the lowest in mid-gap, so the energy there isn't settled.", "These numbers aren't settled, and are only for information. The charges that came out stable are +5, +3, 0, −1 and −3. With the Fermi level at the valence-band top, the formation energy came out at 3.33 eV at a charge of +1. Counted from the valence-band top, the runs put the level (+3/0) at 2.22 eV. In mid-gap the formation energy came out at 5.33 eV.", "With the Fermi level at the valence-band top, the formation energy is 12.86 eV at a charge of −2. By these runs that charge is never stable.", "N₂ is taken as no richer than at 1000 K and 1 bar, and all else is at 0 K. With the Fermi level less than 0.98 eV above the valence-band top its energy is below zero, so it would form until it had pushed the Fermi level back.", "In such a compound of Ta, HSE06's gap may be too wide as well as too narrow, and the levels' depths err with it. The edges' error also passes into the formation energies of charged states, and of those with a shallow or localised carrier.", "The chemical potentials rest on energies at 0 K in r²SCAN, by our DFT code, of the elements, the host and any competing phases, each relaxed within its symmetry and searched for lower magnetic states in small cells. Those phases were picked from lists of known and predicted crystals by earlier calculations and learned potentials' estimates, so one may have been missed. Unmeasured cells that seem to be only the host with a little of the guest weren't counted."], "on HSE06": ["Our DFT code then relaxed the perfect cell and twelve of the defect's structures in HSE06, on the same lattice. The perfect cell's atoms moved by up to 0.04 Å, which gained 0.10 eV, and the defect's structures were given the same moves beforehand. The valence-band top and the gap of 4.75 eV are HSE06's by our DFT code for the crystal's own cell, whose atoms were relaxed likewise, but on a k-mesh and with its symmetry kept. That widened the gap by 0.01 eV.", "The study in r²SCAN has these doubts. The closed shell at a charge of +1 came out unstable beside a stable open one, from whose structure it may not have been started. So a lower form or spin of it may have been missed, and its energy and levels aren't settled. That charge may be the lowest in mid-gap, so the energy there isn't settled. The hybrid started only from what was supplied, and from that study's structures, so a level beside a charge of +1 isn't settled here either.", "At each structure's end our DFT code searched for a lower electronic state, with the net spin free. The atoms were held in that search, so it can miss a state that is lower only once they have moved. For the states that count it found none more than 0.03 eV lower.", "Last, this hybrid relaxed the defect straight from each supplied structure. At +5 and +4 that gave the state that counts, whose gain on relaxing is from there.", "With r²SCAN, VASP also relaxed the states that are stable or nearly so in a larger supercell, of 168 atoms whose images lie 12.8 Å apart, and corrected them likewise. That changed their energies by +0.80 eV at +5, +0.43 eV at +4, +0.12 eV at +3, +0.09 eV at +2, +0.05 eV at +1, −0.01 eV at 0, 0.00 eV at −1, +0.12 eV at −2 and +0.27 eV at −3. HSE06 wasn't run in that cell, and its energies at those charges are given the same changes. A still larger cell might move a level by up to as much again, either way. Any other charge takes the change of the nearest one that was repeated.", "As the Fermi level rises through the gap, the defect's charge seems to go from +5 to +3, then 0, then −1, then −3. (+5/+3) lies 2.04 eV above the valence-band top and 2.71 eV below the conduction-band bottom. It takes more than one electron at once (negative U), and there the charge +4 lies 0.59 eV higher. (+3/0) isn't settled, and came out 2.34 eV above the valence-band top and 2.41 eV below the conduction-band bottom. It takes more than one electron at once (negative U), and there the charge +2 lies 0.38 eV higher and +1 lies 0.28 eV higher. (0/−1) lies 3.03 eV above the valence-band top and 1.72 eV below the conduction-band bottom. (−1/−3) lies 3.76 eV above the valence-band top and 0.99 eV below the conduction-band bottom. It takes more than one electron at once (negative U), and there the charge −2 lies 1.23 eV higher.", "Counting from the valence-band top, the study from r²SCAN's energies, in HSE06's gap of 4.74 eV on r²SCAN's structure, has (+5/+3) at 1.78 eV; (+3/0) at 2.22 eV; (0/−1) at 2.92 eV; (−1/−3) at 3.58 eV. Not all of that study's levels are settled.", "At a charge of −3, it has 4 Ta at 2.10 to 2.16 Å and 3 O at 2.17 to 2.33 Å, and one O atom has moved 1.1 Å away from it. At a charge of −1, it has 1 O at 1.45 Å, and one O atom has moved 1.1 Å away from it. At a charge of 0, with one unpaired electron and 81% of the atoms' spin on one N and one O, it has 1 O at 1.27 Å, and one O atom has moved 1.1 Å away from it. At a charge of +3, it has 2 O at 1.24 to 1.27 Å. At a charge of +5, it has 3 O at 1.21 to 1.28 Å, and one Ta atom has moved 2.3 Å away from it.", "At a charge of +1 it can rearrange, but the best such structure that was found misses being stable by 0.28 eV where it comes nearest: it has 2 O at 1.41 to 1.45 Å.", "The defect's own relaxation in HSE06 gained 0.08 eV at +5, 0.16 eV at +4, 0.09 eV at +3, 0.08 eV at +2, 0.03 eV at +1, 0.02 eV at 0, 0.02 eV at −1, 0.02 eV at −2 and 0.02 eV at −3.", "The following capture's numbers are only for information, and aren't settled, since one of its two states isn't counted as stable. At a charge of +1 the defect can capture an electron from the conduction-band bottom, which frees 2.70 eV. The atoms then rearrange, by 11.9 amu^½ Å in mass-weighted distance, and give 2.70 eV to phonons, which is more than that, so it gives off no light. Of that relaxation, 0.24 eV is the correction for the cell's size, mostly for the ions' polarisation beyond it. The motion and its forces are only those within the cell. An atom moves by 1.5 Å or more, even to the nearest copy of the final structure. Any error in HSE06's gap passes into these energies. So this capture's relaxation probably includes a step from one well to another, which one pair of parabolas doesn't describe, and no phonon energy, Huang–Rhys factor, barrier or width is given. This capture is at the level (+1/0), 2.05 eV above the valence-band top and 2.70 eV below the conduction-band bottom. That isn't among the levels above, since the state at a charge of +1 misses being stable by 0.28 eV where it comes nearest. In that state, it has 2 O at 1.41 to 1.45 Å.", "At a charge of +5 the correction for the cell's size is 0.4 eV. It takes the charge as a point, and hasn't been tested here at so high a charge, so what rests on that state is less sure than usual.", "In such a compound of Ta, HSE06's gap may be too wide as well as too narrow, and the levels' depths err with it.", "The search can miss holes that are trapped on separate anions, and the hybrid was given a further start for them only where its notes say so, on one choice of atoms. So a state with several holes may lie lower than any here, by some tenths of an eV or more, which would move or add levels on the valence band's side."], "on DD-RSH-CAM": ["Our DFT code then relaxed the perfect cell and twelve of the defect's structures in DD-RSH-CAM, on the same lattice. The perfect cell's atoms moved by up to 0.07 Å, which gained 0.39 eV, and the defect's structures were given the same moves beforehand. The valence-band top and the gap of 5.64 eV are DD-RSH-CAM's by our DFT code for the crystal's own cell, whose atoms were relaxed likewise, but on a k-mesh and with its symmetry kept. That widened the gap by 0.02 eV. DD-RSH-CAM's share of exact exchange falls from 100% at short range to 19% at long range, which is the inverse of the crystal's electronic permittivity, and is half way between at 0.3 Å. Where a band edge is made of d levels whose shell isn't full, DD-RSH-CAM's gap can be far too wide: by 1 to 3 eV in the monoxides from MnO to NiO (Liu et al., 2020, J. Phys.: Condens. Matter 32, 015502). In our tests it is 0.7 eV too wide in TiO₂, whose shell is empty, and in LiCoO₂, whose cobalt has no moment, it is 6.5 eV where HSE06 gives 4.2.", "The study in r²SCAN has these doubts. The closed shell at a charge of +1 came out unstable beside a stable open one, from whose structure it may not have been started. So a lower form or spin of it may have been missed, and its energy and levels aren't settled. That charge may be the lowest in mid-gap, so the energy there isn't settled. The hybrid started only from what was supplied, and from that study's structures, so a level beside a charge of +1 isn't settled here either.", "At each structure's end our DFT code searched for a lower electronic state, with the net spin free. The atoms were held in that search, so it can miss a state that is lower only once they have moved. For the states that count it found none more than 0.03 eV lower.", "Last, this hybrid relaxed the defect straight from each supplied structure. At +5 and +4 that gave the state that counts, whose gain on relaxing is from there.", "With r²SCAN, VASP also relaxed the states that are stable or nearly so in a larger supercell, of 168 atoms whose images lie 12.8 Å apart, and corrected them likewise. That changed their energies by +0.80 eV at +5, +0.43 eV at +4, +0.12 eV at +3, +0.09 eV at +2, +0.05 eV at +1, −0.01 eV at 0, 0.00 eV at −1, +0.12 eV at −2 and +0.27 eV at −3. DD-RSH-CAM wasn't run in that cell, and its energies at those charges are given the same changes. A still larger cell might move a level by up to as much again, either way. Any other charge takes the change of the nearest one that was repeated.", "As the Fermi level rises through the gap, the defect's charge seems to go from +5 to +3, then 0, then −1, then −3. (+5/+3) lies 2.73 eV above the valence-band top and 2.91 eV below the conduction-band bottom. It takes more than one electron at once (negative U), and there the charge +4 lies 0.59 eV higher. (+3/0) isn't settled, and came out 2.97 eV above the valence-band top and 2.67 eV below the conduction-band bottom. It takes more than one electron at once (negative U), and there the charge +2 lies 0.32 eV higher and +1 lies 0.44 eV higher. (0/−1) lies 3.76 eV above the valence-band top and 1.88 eV below the conduction-band bottom. (−1/−3) lies 4.55 eV above the valence-band top and 1.09 eV below the conduction-band bottom. It takes more than one electron at once (negative U), and there the charge −2 lies 1.30 eV higher.", "Counting from the valence-band top, the study from r²SCAN's energies, in HSE06's gap of 4.7 eV, has (+5/+3) at 1.78 eV; (+3/0) at 2.22 eV; (0/−1) at 2.92 eV; (−1/−3) at 3.58 eV. That puts (+5/+3) 2.96 eV, (+3/0) 2.52 eV, (0/−1) 1.82 eV and (−1/−3) 1.16 eV below HSE06's conduction-band bottom. Not all of that study's levels are settled.", "At a charge of −3, it has 4 Ta at 2.11 to 2.15 Å and 3 O at 2.17 to 2.32 Å, and one O atom has moved 1.1 Å away from it. At a charge of −1, it has 1 O at 1.44 Å, and one O atom has moved 1.1 Å away from it. At a charge of 0, with one unpaired electron and 84% of the atoms' spin on one N and one O, it has 1 O at 1.26 Å, and one O atom has moved 1.1 Å away from it. At a charge of +3, it has 2 O at 1.24 Å. At a charge of +5, it has 3 O at 1.19 to 1.27 Å, and one Ta atom has moved 2.3 Å away from it.", "At a charge of +1 it can rearrange, but the best such structure that was found misses being stable by 0.44 eV where it comes nearest: it has 2 O at 1.41 Å.", "The defect's own relaxation in DD-RSH-CAM gained 0.23 eV at +5, 0.33 eV at +4, 0.24 eV at +3, 0.30 eV at +2, 0.09 eV at +1, 0.05 eV at 0, 0.04 eV at −1, 0.06 eV at −2 and 0.06 eV at −3.", "The following capture's numbers are only for information, and aren't settled, since one of its two states isn't counted as stable. At a charge of +1 the defect can capture an electron from the conduction-band bottom, which frees 3.11 eV. Its luminescence isn't settled, since a carrier has a wide orbital, which in so small a cell gains too much by exchange with itself, so these numbers are only for information. The atoms then rearrange, by 11.9 amu^½ Å in mass-weighted distance, and give 2.88 eV to phonons, so the emission peaks at 0.23 eV. Of that relaxation, 0.24 eV is the correction for the cell's size, mostly for the ions' polarisation beyond it. The motion and its forces are only those within the cell. An atom moves by 1.5 Å or more, even to the nearest copy of the final structure. Any error in DD-RSH-CAM's gap passes into these energies. So this capture's relaxation probably includes a step from one well to another, which one pair of parabolas doesn't describe, and no phonon energy, Huang–Rhys factor, barrier or width is given. This capture is at the level (+1/0), 2.53 eV above the valence-band top and 3.11 eV below the conduction-band bottom. That isn't among the levels above, since the state at a charge of +1 misses being stable by 0.44 eV where it comes nearest. In that state, it has 2 O at 1.41 Å.", "At a charge of +5 the correction for the cell's size is 0.4 eV. It takes the charge as a point, and hasn't been tested here at so high a charge, so what rests on that state is less sure than usual.", "The search can miss holes that are trapped on separate anions, and the hybrid was given a further start for them only where its notes say so, on one choice of atoms. So a state with several holes may lie lower than any here, by some tenths of an eV or more, which would move or add levels on the valence band's side."]}, "run_times": ["HSE06 single point, with a search for lower states, in our DFT code, 2 runs (70 to 71 atoms): 721 to 1,244 s each on 8 vCPUs (AMD EPYC, Intel Xeon).", "HSE06 relaxation, with a search for lower states, in our DFT code, 12 runs (70 to 71 atoms): 626 to 2,474 s each on 8 vCPUs (AMD EPYC, Intel Xeon).", "HSE06 band edges of the host in our DFT code (14 atoms): 24 s on 16 vCPUs (AMD EPYC).", "HSE06 relaxation of the host's own cell in our DFT code (14 atoms): 191 s on 8 vCPUs (Intel Xeon).", "HSE06 band edges of the host in our DFT code (14 atoms): 157 s on 8 vCPUs (Intel Xeon).", "DD-RSH-CAM single point, with a search for lower states, in our DFT code, 2 runs (70 to 71 atoms): 1,752 to 2,074 s each on 8 vCPUs (Intel Xeon).", "DD-RSH-CAM relaxation, with a search for lower states, in our DFT code, 12 runs (70 to 71 atoms): 450 to 3,334 s each on 8 vCPUs (AMD EPYC, Intel Xeon).", "DD-RSH-CAM band edges of the host in our DFT code (14 atoms): 86 s on 16 vCPUs (AMD EPYC).", "DD-RSH-CAM relaxation of the host's own cell in our DFT code (14 atoms): 487 s on 8 vCPUs (Intel Xeon).", "DD-RSH-CAM band edges of the host in our DFT code (14 atoms): 159 s on 8 vCPUs (AMD EPYC).", "HSE06 relaxation, with a search for lower states, in our DFT code, 2 runs (71 atoms): 21 to 30 s each on one H100.", "DD-RSH-CAM relaxation, with a search for lower states, in our DFT code, 2 runs (71 atoms): 47 to 52 s each on one H100.", "HSE06 single point of a reference in our DFT code (2 atoms): 6 s on 8 vCPUs (AMD EPYC).", "r²SCAN single point, with a search for lower states, in our DFT code, 6 runs (70 to 71 atoms): 50 to 235 s each on 8 vCPUs (AMD EPYC, AMD EPYC 9755, Intel Xeon).", "r²SCAN single point of a reference in our DFT code (2 atoms): 3 s on 8 vCPUs (AMD EPYC).", "G₀W₀ of the host in our DFT code (14 atoms): 18 s on 16 vCPUs (AMD EPYC).", "G₀W₀ of a doped supercell in our DFT code, 3 runs (71 atoms): 83 to 157 s each on 16 vCPUs (Intel Xeon)."]}